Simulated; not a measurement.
{"formula": "Pu2Ti2O5S2", "space_group": "I4/mmm", "property": "Bader charges", "method": {"name": "r²SCAN, with Bader's analysis of the density", "program": "our DFT code", "known_error": "In our tests on over 100 crystals, our DFT code's and VASP's mean charges of an element differed by 0.01 e in the median, and by about 0.3 e at most, in perchlorates, where our DFT code's match a calculation with all the electrons."}, "notes": ["Sites are numbered by element in the order of the structure's list, and are given only where an element's atoms differ by 0.05 e or more.", "A Bader charge is not an oxidation state: in a salt it's usually smaller, and in an alloy it also counts how the atoms share the space.", "Our own script averages the atoms' charges, and gives any maximum of the density on a bond between two like atoms of a non-metal or metalloid to those atoms.", "Electrons between the atoms, as in an electride, count as an atom's unless the density has a maximum there.", "The values leave out spin–orbit coupling.", "The remaining notes are on the crystal's structure and ground state.", "A partly filled 5f shell has several states in r²SCAN, and a calculation can end in one that is up to 0.1 eV per atom above the lowest, with another gap and another ranking of the magnetic orders.", "r²SCAN puts the filled 5f levels of plutonium too high and the empty ones too low, which can close a gap, and then makes its magnetic order unreliable.", "Without a U, r²SCAN can turn an insulating oxide or halide with moments into a metal.", "r²SCAN can give a metal moments that are too large, or that the real one lacks, and can choose the wrong order."], "caution": "The crystal's structure or ground state is in some doubt; see the notes after the results.", "structure": {"cell": {"a": 3.841, "c": 22.834}, "sites": [["Pu", "4e", 0, 0, 0.3347], ["Ti", "4e", 0, 0, 0.0787], ["O", "2a", 0, 0, 0], ["O", "8g", 0, 0.5, 0.0982], ["S", "4e", 0, 0, 0.2048]], "relaxed_in": "r²SCAN", "starting_structure": "a calculated one from the Open Quantum Materials Database"}, "values": {"mean_charges_e": {"Pu": 2.0, "Ti": 2.28, "O": -1.23, "S": -1.2}, "charges_of_unlike_sites_e": {"O1": -1.09, "O2": -1.27}, "mean_basin_volumes_Å3": {"Pu": 17.0, "Ti": 7.5, "O": 14.4, "S": 22.3}}, "ground_state": {"method": "r²SCAN", "program": "our DFT code", "energy_above_hull_meV_per_atom": 0, "magnetic_order": "ferromagnetic", "kind_of_order_is_decided_in_this_method": false}, "notes_on_the_results": {"notes": ["The remaining notes are on the crystal's structure and ground state.", "The ground state's moments on plutonium are the spins alone, without the orbital moments that spin–orbit coupling brings. The real moments on plutonium, and their order, may be quite different, or they may vanish.", "The magnetic order is undecided, since the lowest states are too close to rank with confidence.", "Spin–orbit coupling takes the ground state's density of states at the Fermi level from 0.07 to 0.60 per eV per atom. So large a change may come from a sharp peak, and is then unreliable."]}, "run_times": {"this_property": ["Our DFT code, r²SCAN single point with Bader charges (11 atoms, 784 k-points, spin-polarised): 18 s on 16 vCPUs (AMD EPYC)."]}}